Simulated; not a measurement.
{"title": "Cl* + H* → HCl(g), with one atom from each of two neighbouring top atoms that aren't dimerised (SiH–Cl and SiH–H) on otherwise H-covered Si(001)-2×1", "sort": "recombinative desorption", "process": "epitaxy on Si from the vapour, or its doping, pretreatment or contamination", "equation": "Cl* + H* → HCl(g)", "surface": "H-covered Si(001)-2×1: rows of dimers, of which one in eight is opened into two units like those of the dihydride. Each dangling bond bears H, except at the reacting site. The site is two neighbouring top atoms that aren't dimerised (Si and Si), of which the first bears Cl and the second H. Each also has an outer H. In this step one atom leaves each of the two, so that they can dimerise. Both can instead leave one of them, which for H₂ on Si has a far lower barrier, so this needn't be the face's own. In the equation, * marks a group on the surface.", "series": [{"series": "recombinative desorption, as the site changes (reaction: Cl* + H* → HCl(g); crystal: Si; face: (001)-2×1; cover of the other sites: H)", "what_changes": "the site", "here": "with one atom from each of two neighbouring top atoms that aren't dimerised (SiH–Cl and SiH–H)"}, {"series": "recombinative desorption, as the reaction changes (crystal: Si; face: (001)-2×1; cover of the other sites: H; site: two neighbouring top atoms that aren't dimerised)", "what_changes": "the reaction", "here": "Cl* + H* → HCl(g), with one atom from each of two neighbouring top atoms that aren't dimerised (SiH–Cl and SiH–H)"}, {"series": "recombinative desorption, as the crystal changes (reaction: Cl* + H* → HCl(g); face: (001)-2×1; cover of the other sites: H; site: two neighbouring top atoms that aren't dimerised)", "what_changes": "the crystal", "here": "Si, with one atom from each of two neighbouring top atoms that aren't dimerised (SiH–Cl and SiH–H)"}, {"series": "recombinative desorption, as the site's atoms change (reaction: Cl* + H* → HCl(g); crystal: Si; face: (001)-2×1; cover of the other sites: H; site: two neighbouring top atoms that aren't dimerised)", "what_changes": "the site's atoms", "here": "with one atom from each of two neighbouring top atoms that aren't dimerised (SiH–Cl and SiH–H)"}, {"series": "recombinative desorption, as the strain changes (reaction: Cl* + H* → HCl(g); crystal: Si; face: (001)-2×1; cover of the other sites: H; with one atom from each of two neighbouring top atoms that aren't dimerised (SiH–Cl and SiH–H))", "what_changes": "the strain", "here": "none"}, {"series": "recombinative desorption, as the top layers change (reaction: Cl* + H* → HCl(g); crystal: Si; face: (001)-2×1; cover of the other sites: H; site: two neighbouring top atoms that aren't dimerised)", "what_changes": "the top layers", "here": "the crystal's own, with one atom from each of two neighbouring top atoms that aren't dimerised (SiH–Cl and SiH–H)"}], "method": {"slab": "The slab has 7 atomic layers, and was built at the bulk's r²SCAN+rVV10 lattice constants. Its lowest two layers are held, as is the underside's ending of H. The top's reconstruction and cover were chosen, and weren't tested against others. For this record DFT relaxed all but the 64 held atoms of the slab's 162 (Si₁₁₂H₄₉Cl), in a periodic cell of 15.37 by 15.37 Å at 90° (2.36 nm²) that is 25 Å high.", "dft": "Plane-wave PAW DFT in our DFT code, with a cutoff of 510 eV (around which the plane waves fade out), the single k-point (0.25, 0.25), Gaussian smearing of 0.02 eV and a dipole correction. Each gas is one molecule in a box, at the same cutoff. Structures were converged on r²SCAN+rVV10's own forces, to 0.03 eV/Å unless a doubt says otherwise, by our optimiser, in which a learned potential only chooses the next point. Each energy is then a single point with a search for lower electronic states, magnetic ones included. The values in HSE06-D3(BJ), rev-vdW-DF2, RPBE and ωB97M-V are such single points on r²SCAN+rVV10's structures, and not those methods' own minima or saddles. RPBE has no dispersion term, so can put a state that dispersion binds, as it does a large adsorbed molecule, far too high.", "search": "Paths were searched with the potential PET-MAD (PET-MAD-S 1.6, learned from r²SCAN without spin), with D3(BJ) added. From 1 choice of reacting atoms it relaxed 283 poses with the bonds half made, tried to climb from 2 of them to saddles, and drove the bonds from 30 other starts, and found 13 paths, repeats included. One of the lowest paths was then tried in DFT. Each saddle has a negative curvature in DFT, and was followed down on both sides. A lower path, or another reaction altogether, may exist.", "clusters": "A value “on a cluster” is the slab's in ωB97M-V, plus the named method's less ωB97M-V's on H15ClSi9, which is cut from each structure around the reacting atoms, with H on its 12 cut bonds. A gas is its own cluster. Those runs are our DFT code's, all-electron and scalar-relativistic, with the functionals in x2c-TZVPPall with added diffuse functions, and with no counterpoise correction. CCSD(T) is on restricted Hartree–Fock orbitals, with a frozen core and frozen natural orbitals, in x2c-TZVPPall, and MP2 adds the step to x2c-QZVPPall with diffuse functions, without extrapolating. Whatever the cluster leaves out, such as most of a molecule's binding by dispersion, stays the hybrid's. As a test of the cut, the change from r²SCAN+rVV10 to ωB97M-V in the barrier differs by 0.01 eV between cluster and slab, or 1% of that value.", "zero_point_terms": "They are harmonic, from the vibrations of 10 atoms at and around the reacting bonds, with all the others held. Each is for r²SCAN+rVV10's own states, and needn't suit a method whose value is between others."}, "known_errors": ["This sort of step missed our check against measurements. Against 6 measured barriers to the desorption of H₂ from Si, Ge and diamond, and of HCl and HBr from Ge, with zero-point terms added and the lowest of our mechanisms for each, r²SCAN+rVV10 was off by 0.33 eV on average (15% of their mean size), and too high in 4. On the same structures the error was 0.34 eV (15%) in HSE06-D3(BJ), 0.43 eV (19%) in rev-vdW-DF2, 0.49 eV (21%) in RPBE. Of 8 differences over 0.3 eV between those cases, r²SCAN+rVV10 had the right sign in 8, and was off by 0.63 eV (39%) on average. Most of the references rest on desorption peaks with an assumed prefactor, and are uncertain by about 15%. The largest misses, on diamond, are each for one mechanism. ", "In 94 random steps of this kind, a second search with two to four times the tries found a path more than 0.1 eV lower, or one with no barrier, in 6, where barriers averaged 1.0 eV. Six slower ones hadn't ended, and neither search can find a mechanism that wasn't among its routes.", "On our structures, mostly of non-metals, VASP's single points repeated 133 of r²SCAN+rVV10's barriers to 0.008 eV on average (1% of their mean size), and 159 reaction energies to 0.012 eV (1%). A finer k-mesh moved such values by under 0.01 eV on average (under 1%), and by 0.17 eV at most.", "Energies are electronic ones, extrapolated to no smearing, with no zero-point, thermal or entropy terms and no spin–orbit coupling. They hold for this slab and coverage, and the slab's size wasn't varied for this case."], "reacting_bonds": {"site_and_mechanism": "the two groups join and leave", "bonds_to_form": ["Cl162–H161"], "bonds_to_break": ["Si12–H161"], "pairs_that_the_search_drew_together": ["Si11–Si12"], "bonds_free_to_break_or_stay": ["Si11–Cl162"]}, "outcome": "One saddle was found on the path.", "values": [{"quantity": "barrier", "definition": "The energy of the saddle less that of the surface before the step.", "eV": {"r²SCAN+rVV10": 2.11, "CCSD(T) on a cluster": 2.37, "HSE06-D3(BJ)": 2.18, "rev-vdW-DF2": 1.97, "RPBE": 2.0, "ωB97M-V": 2.37}, "agreement": "The slab's 4 methods with dispersion span 0.40 eV, or 19% of r²SCAN+rVV10's value.", "zero_point_term_to_add_eV": {"r²SCAN+rVV10": -0.09}}, {"quantity": "reverse barrier", "definition": "The energy of the saddle less that of the path's end.", "eV": {"r²SCAN+rVV10": 1.3, "CCSD(T) on a cluster": 1.57, "HSE06-D3(BJ)": 1.42, "rev-vdW-DF2": 1.2, "RPBE": 1.51, "ωB97M-V": 1.5}, "agreement": "The slab's 4 methods with dispersion span 0.30 eV, or 23% of r²SCAN+rVV10's value.", "zero_point_term_to_add_eV": {"r²SCAN+rVV10": -0.03}}, {"quantity": "reaction energy", "definition": "The energy of the products apart less that of the surface before the step. It's negative where the step releases energy. The surface after was relaxed from this path's end, and may not be in its lowest form.", "eV": {"r²SCAN+rVV10": 0.94, "CCSD(T) on a cluster": 0.94, "HSE06-D3(BJ)": 0.93, "rev-vdW-DF2": 0.89, "RPBE": 0.42, "ωB97M-V": 1.02}, "agreement": "The slab's 4 methods with dispersion agree on the sign, and span 0.13 eV, or 14% of r²SCAN+rVV10's value. RPBE, without dispersion, has the same sign as r²SCAN+rVV10.", "zero_point_term_to_add_eV": {"r²SCAN+rVV10": -0.07}}, {"quantity": "reaction energy before anything leaves", "definition": "The energy of the path's end less that of the surface before the step.", "eV": {"r²SCAN+rVV10": 0.8, "CCSD(T) on a cluster": 0.79, "HSE06-D3(BJ)": 0.77, "rev-vdW-DF2": 0.77, "RPBE": 0.49, "ωB97M-V": 0.87}, "agreement": "The slab's 4 methods with dispersion agree on the sign, and span 0.10 eV, or 12% of r²SCAN+rVV10's value. RPBE, without dispersion, has the same sign as r²SCAN+rVV10.", "zero_point_term_to_add_eV": {"r²SCAN+rVV10": -0.06}}, {"quantity": "desorption energy of what leaves", "definition": "The energy of the products apart less that of the path's end. It includes the surface's relaxation afterwards, and no barrier to it was searched for.", "eV": {"r²SCAN+rVV10": 0.13, "CCSD(T) on a cluster": 0.14, "HSE06-D3(BJ)": 0.16, "rev-vdW-DF2": 0.12, "RPBE": -0.08, "ωB97M-V": 0.15}, "agreement": "The slab's 4 methods with dispersion agree on the sign, and span 0.04 eV, or 31% of r²SCAN+rVV10's value. RPBE, without dispersion, has the opposite sign to r²SCAN+rVV10.", "zero_point_term_to_add_eV": {"r²SCAN+rVV10": -0.01}}], "rate_constants": {"about": "log₁₀ of rates in s⁻¹ over one saddle at one site, by harmonic transition-state theory. Each takes its method's energies, and r²SCAN+rVV10's quantum vibrations of the atoms that the zero-point terms cover, with those under 50 cm⁻¹ raised to that. The spread is that of the methods with dispersion. It isn't the whole error, since tunnelling, other paths, anharmonic motion and the other atoms' entropy are left out. None is given where a barrier is too low for the theory, or from a molecule that the method binds by under 3kT. They haven't been checked against measurements, and aren't rates of growth or etching.", "tables": [{"of": "From the surface before the step over the saddle.", "rates": [{"celsius": 400, "log10_per_second": {"r²SCAN+rVV10": -2.4, "CCSD(T) on a cluster": -4.4, "HSE06-D3(BJ)": -3.0, "rev-vdW-DF2": -1.3, "RPBE": -1.6, "ωB97M-V": -4.3}, "spread_in_decades": 3.1}, {"celsius": 600, "log10_per_second": {"r²SCAN+rVV10": 1.1, "CCSD(T) on a cluster": -0.4, "HSE06-D3(BJ)": 0.7, "rev-vdW-DF2": 1.9, "RPBE": 1.7, "ωB97M-V": -0.4}, "spread_in_decades": 2.3}, {"celsius": 800, "log10_per_second": {"r²SCAN+rVV10": 3.4, "CCSD(T) on a cluster": 2.1, "HSE06-D3(BJ)": 3.0, "rev-vdW-DF2": 4.0, "RPBE": 3.8, "ωB97M-V": 2.1}, "spread_in_decades": 1.9}, {"celsius": 1000, "log10_per_second": {"r²SCAN+rVV10": 4.9, "CCSD(T) on a cluster": 3.8, "HSE06-D3(BJ)": 4.6, "rev-vdW-DF2": 5.4, "RPBE": 5.3, "ωB97M-V": 3.9}, "spread_in_decades": 1.6}]}]}, "states": {"about": "All of these are r²SCAN+rVV10's, unless a key names another method. An atom's number is its place in the cell, and a bonded neighbour is any atom within about 1.3 times the sum of the covalent radii, which at a saddle can be a mere contact. Energies count from the surface before the step, with any arriving gas far away. An imaginary wavenumber is from DFT's curvature along a direction that the optimiser's model gave, so its size is a lower limit. Stiff vibrations are the harmonic ones above 1300 cm⁻¹, of the atoms around the reacting bonds alone. Bader's charges are left out where their basins were doubtful, and on a slab with covalent bonds between like atoms, where their signs can mislead. Löwdin's are on another scale, and are too positive by the electrons that their orbitals miss, as their mean shows. A slab's gap and edges are those of the whole thin slab at its k-points, surface states and underside included, so they aren't the material's own. Those points omit Γ, so they can overstate even the slab's gap, and serve only to compare states. Where a molecule has no bound empty level, its LUMO is a state of its box. The dipole is the whole cell's, and is positive where its positive end is on top.", "in_order": [{"state": "the surface before the step", "is": "a minimum", "energy_eV": 0.0, "lengths_Å": {"Cl162–H161": 2.69, "Si12–H161": 1.48, "Si11–Si12": 4.31, "Si11–Cl162": 2.07}, "stiff_vibrations_per_cm": [2164, 2165, 2234], "bonded_neighbours_Å": {"Si11": "H145 1.49, Cl162 2.07, Si23 2.35, Si27 2.35", "Si12": "H161 1.48, H146 1.49, Si28 2.35, Si24 2.35", "H161": "Si12 1.48", "Cl162": "Si11 2.07"}, "loewdin_charges_e": {"Si11": 0.49, "Si12": 0.27, "H161": -0.05, "Cl162": -0.24, "mean of all atoms": 0.04}, "gap_eV": {"r²SCAN+rVV10": 1.97, "HSE06-D3(BJ)": 2.43}, "band_edges_from_the_vacuum_eV": {"r²SCAN+rVV10": {"highest_filled": -5.47, "lowest_empty": -3.5}, "HSE06-D3(BJ)": {"highest_filled": -5.73, "lowest_empty": -3.3}}, "dipole_e_Å": 0.08}, {"state": "the path's start", "is": "a minimum", "energy_eV": 0.0, "lengths_Å": {"Cl162–H161": 2.68, "Si12–H161": 1.48, "Si11–Si12": 4.3, "Si11–Cl162": 2.07}}, {"state": "the saddle", "is": "a saddle", "energy_eV": 2.11, "lengths_Å": {"Cl162–H161": 1.93, "Si12–H161": 1.71, "Si11–Si12": 2.91, "Si11–Cl162": 3.16}, "angles_deg": {"Si12–H161–Cl162": 120, "Si11–Cl162–H161": 28}, "imaginary_wavenumber_per_cm": 600, "stiff_vibrations_per_cm": [1540, 2207, 2207], "bonded_neighbours_Å": {"Si11": "H145 1.48, H161 1.71, Si23 2.35, Si27 2.35, Si12 2.91", "Si12": "H146 1.48, H161 1.71, Si24 2.35, Si28 2.35, Si11 2.91", "H161": "Si11 1.71, Si12 1.71", "Cl162": "none"}, "loewdin_charges_e": {"Si11": 0.36, "Si12": 0.36, "H161": 0.04, "Cl162": -0.53, "mean of all atoms": 0.04}, "gap_eV": {"r²SCAN+rVV10": 1.97, "HSE06-D3(BJ)": 2.43}, "dipole_e_Å": -0.29}, {"state": "the path's end", "is": "a minimum", "energy_eV": 0.8, "lengths_Å": {"Cl162–H161": 1.28, "Si12–H161": 3.18, "Si11–Si12": 2.41, "Si11–Cl162": 4.14}, "stiff_vibrations_per_cm": [2138, 2146, 2918], "bonded_neighbours_Å": {"Si11": "H145 1.50, Si23 2.35, Si27 2.36, Si12 2.41", "Si12": "H146 1.50, Si24 2.35, Si28 2.36, Si11 2.41", "H161": "Cl162 1.28", "Cl162": "H161 1.28"}, "loewdin_charges_e": {"Si11": 0.14, "Si12": 0.14, "H161": 0.26, "Cl162": -0.18, "mean of all atoms": 0.04}, "gap_eV": {"r²SCAN+rVV10": 1.97, "HSE06-D3(BJ)": 2.43}, "dipole_e_Å": 0.09}, {"state": "the surface after the step", "is": "a minimum", "lengths_Å": {"Si11–Si12": 2.41}, "stiff_vibrations_per_cm": [2154, 2161], "bonded_neighbours_Å": {"Si11": "H145 1.49, Si23 2.36, Si27 2.36, Si12 2.41", "Si12": "H146 1.49, Si24 2.36, Si28 2.36, Si11 2.41"}, "loewdin_charges_e": {"Si11": 0.15, "Si12": 0.15, "mean of all atoms": 0.04}, "gap_eV": {"r²SCAN+rVV10": 1.98, "HSE06-D3(BJ)": 2.43}, "band_edges_from_the_vacuum_eV": {"r²SCAN+rVV10": {"highest_filled": -5.37, "lowest_empty": -3.4}, "HSE06-D3(BJ)": {"highest_filled": -5.62, "lowest_empty": -3.19}}, "dipole_e_Å": 0.21}, {"state": "the leaving gas", "is": "a molecule of HCl", "lengths_Å": {"Cl162–H161": 1.28}, "stiff_vibrations_per_cm": [2970], "bonded_neighbours_Å": {"H161": "Cl162 1.28", "Cl162": "H161 1.28"}, "loewdin_charges_e": {"H161": 0.28, "Cl162": -0.19, "mean of all atoms": 0.05}, "homo_lumo_gap_eV": {"r²SCAN+rVV10": 7.77, "HSE06-D3(BJ)": 8.29}}]}, "structures": {"about": "Positions in Å of the reacting groups and the atoms that hold them, with the vacuum along +z. The slab is periodic in its plane, so two bonded atoms may be printed a cell apart. The minima and saddles are r²SCAN+rVV10's.", "the path's start": "Si11 7.37 7.69 15.05; Si12 11.67 7.69 15.09; Si23 7.75 5.74 13.78; Si24 11.48 5.76 13.77; Si27 7.75 9.63 13.78; Si28 11.48 9.62 13.77; H145 5.89 7.69 15.27; H146 13.05 7.69 15.67; H161 10.71 7.69 16.22; Cl162 8.13 7.69 16.97", "the saddle": "Si11 8.16 7.66 15.00; Si12 11.06 7.66 15.00; Si23 7.81 5.72 13.72; Si24 11.41 5.72 13.72; Si27 7.79 9.66 13.82; Si28 11.43 9.66 13.82; H145 7.50 7.51 16.33; H146 11.71 7.51 16.33; H161 9.61 8.09 15.79; Cl162 9.61 9.48 17.13", "the path's end": "Si11 8.40 7.68 14.97; Si12 10.82 7.68 14.98; Si23 7.80 5.76 13.76; Si24 11.42 5.76 13.76; Si27 7.80 9.62 13.77; Si28 11.42 9.62 13.78; H145 7.87 7.66 16.37; H146 11.35 7.66 16.37; H161 9.58 8.49 17.79; Cl162 9.61 9.60 18.44"}, "run_times": ["relaxations with the learned potential PET-MAD and D3(BJ) (162 atoms): 32 s on 8 vCPUs (AMD EPYC).", "search for the step's paths with the learned potential PET-MAD and D3(BJ), 2 runs (162 atoms): 3,012 to 3,192 s each on 16 vCPUs (AMD EPYC, Intel Xeon).", "r²SCAN+rVV10 relaxation in our DFT code, with the learned potential PET-MAD choosing the steps, 3 runs (160 to 162 atoms): 45 to 164 s each on 16 vCPUs (AMD EPYC, Intel Xeon).", "r²SCAN+rVV10 single point in our DFT code, with a search for lower electronic states, 7 runs (160 to 162 atoms): 92 to 334 s each on 16 vCPUs (AMD EPYC, Intel Xeon).", "r²SCAN+rVV10 search for saddles and their ends in our DFT code, with the learned potential PET-MAD choosing the steps, 2 runs (162 atoms): 1,402 to 2,827 s each on 16 vCPUs (AMD EPYC).", "search for the lowest product with the learned potential PET-MAD and D3(BJ) (162 atoms): 176 s on 16 vCPUs (Intel Xeon).", "r²SCAN+rVV10 relaxation of a molecule in our DFT code, with the learned potential PET-MAD choosing the steps, 2 runs (2 atoms): 16 to 28 s each on 8 vCPUs (AMD EPYC, Intel Xeon).", "r²SCAN+rVV10 single point of a molecule in our DFT code, with a search for lower electronic states, 2 runs (2 atoms): 21 to 26 s each on 8 vCPUs (Intel Xeon).", "rev-vdW-DF2 single point of a molecule in our DFT code, with a search for lower electronic states, 2 runs (2 atoms): 16 to 20 s each on 8 vCPUs (Intel Xeon).", "RPBE single point of a molecule in our DFT code, with a search for lower electronic states, 2 runs (2 atoms): 8 to 10 s each on 8 vCPUs (AMD EPYC, Intel Xeon).", "HSE06-D3(BJ) single point of a molecule in our DFT code, with a search for lower electronic states, 2 runs (2 atoms): 10 to 14 s each on 8 vCPUs (AMD EPYC).", "ωB97M-V single point of a molecule in our DFT code, with a search for lower electronic states, 2 runs (2 atoms): 26 to 32 s each on 8 vCPUs (AMD EPYC).", "rev-vdW-DF2 single point in our DFT code, with a search for lower electronic states, 2 runs (160 to 162 atoms): 62 to 122 s each on 16 vCPUs (AMD EPYC, Intel Xeon).", "RPBE single point in our DFT code, with a search for lower electronic states, 2 runs (160 to 162 atoms): 43 to 50 s each on 16 vCPUs (AMD EPYC).", "HSE06-D3(BJ) single point in our DFT code, with a search for lower electronic states, 2 runs (160 to 162 atoms): 22 to 26 s each on one H200.", "ωB97M-V single point in our DFT code, with a search for lower electronic states, 2 runs (160 to 162 atoms): 65 to 66 s each on one H200.", "r²SCAN+rVV10 force constants by finite differences in our DFT code, 5 runs (160 to 162 atoms): 606 to 1,058 s each on 16 vCPUs (AMD EPYC).", "r²SCAN+rVV10 force constants by finite differences in our DFT code, 2 runs (2 atoms): 34 to 50 s each on 8 vCPUs (Intel Xeon).", "rev-vdW-DF2 single points on 3 structures in our DFT code, with a search for lower electronic states (162 atoms): 267 s on 16 vCPUs (Intel Xeon).", "RPBE single points on 3 structures in our DFT code, with a search for lower electronic states (162 atoms): 189 s on 16 vCPUs (AMD EPYC).", "HSE06-D3(BJ) single points on 3 structures in our DFT code, with a search for lower electronic states (162 atoms): 57 s on one H200.", "ωB97M-V single points on 3 structures in our DFT code, with a search for lower electronic states (162 atoms): 196 s on one H200.", "single points of a molecule or a capped cluster in HSE06-D3(BJ), ωB97M-V, r²SCAN+rVV10, in a triple-zeta basis, in our DFT code, 5 runs (2 to 25 atoms): 5 to 42 s each on 8 vCPUs (AMD EPYC).", "CCSD(T) of a molecule or a capped cluster in a triple-zeta basis, with MP2 in a quadruple-zeta one, in our DFT code, 4 runs (23 to 25 atoms): 82 to 185 s each on 32 vCPUs (AMD EPYC).", "CCSD(T) of a molecule or a capped cluster in a triple-zeta basis, with MP2 in a quadruple-zeta one, in our DFT code (2 atoms): 5 s on 8 vCPUs (AMD EPYC)."]}